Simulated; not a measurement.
{"formula": "Ag3CrTi3S8", "space_group": "R-3m", "property": "magnetocrystalline anisotropy and orbital moments", "method": {"name": "r²SCAN with spin–orbit coupling, in the projected form, by second variation, summed by tetrahedra", "program": "dft", "known_error": "On 20 ferromagnetic metals in our tests, given their measured structures and orders, it had the measured easy direction for 16 and the anisotropy constant within a factor of two for 10, but another order can reverse its sign. r²SCAN has no unique form for spins that can tilt. On 60 random magnets with small cells, in the DFT code but with smearing, older PAW data and coarser k-meshes, the spin–orbit part in its multicollinear form, which we trust less, differed from the projected form's by a median of 21%, and had the other sign for 6. In the projected form, second variation came within 10% of self-consistent runs for 56 of the 58 of those that had both."}, "notes": ["The anisotropy is for 0 K, and includes the dipolar energy. We haven't tested the orbital moments against measurements.", "The remaining notes are on the crystal's structure and ground state.", "Without a U, r²SCAN can turn an insulating sulfide or selenide with moments into a metal, as r²SCAN did GaV₄S₈ in our tests, though most such metals had no gap in HSE06 either.", "r²SCAN can give a metal moments that are too large, or that the real one lacks, and can choose the wrong order."], "caution": "Some of these results are doubtful; see the notes after them.", "values": {"anisotropy_constant_MJ_per_m3": 0.01, "anisotropy_energy_meV_per_magnetic_atom": 0.017, "easy_axis": "c", "direction_is_clear_of_the_k_point_error": true, "orbital_moments_μB": {"spins along c": {"Cr": -0.014, "Ti": -0.009}, "spins along a": {"Cr": -0.015, "Ti": -0.011}}}, "structure": {"cell": {"a": 6.944, "c": 20.063}, "sites": [["Ag", "9d", 0.5, 0, 0.5], ["Cr", "3a", 0, 0, 0], ["Ti", "9e", 0.5, 0, 0], ["S", "6c", 0, 0, 0.2627], ["S", "18h", 0.1636, 0.8364, 0.0704]], "relaxed_in": "r²SCAN", "starting_structure": "a calculated one from the Alexandria database"}, "ground_state": {"method": "r²SCAN", "program": "dft", "energy_above_hull_meV_per_atom": 78, "magnetic_order": "ferrimagnetic"}, "notes_on_the_results": {"notes": ["Spin–orbit coupling is added to the collinear state by second variation. In r²SCAN the spin moments within atomic spheres are Cr 2.66, Ti −0.48 μB. The magnetic atoms are taken to be those of Cr.", "The easy axis is c. Spins at right angles to it, along a, cost 0.0174 meV per magnetic atom more, so K = 0.0100 MJ/m³, to within about 0.0004 from the k-points and how they are summed.", "In meV per magnetic atom, the energy along a less that along c is made of +0.0048 from spin–orbit coupling in second variation with smearing, −0.0014 from removing the smearing and +0.0140 from the dipolar fields between the atoms (without a sample's shape). Half the change in each element's spin–orbit energy is Ag +0.0050, Cr +0.0128, Ti −0.0116, S −0.0017. That splits what two elements cause together equally between them, and would add up to the first part if second order were exact.", "Orbital moments are means over a site's atoms, projected on orthogonalised (Löwdin) atomic orbitals, in second variation, and positive where parallel to the atom's spin.", "The elements' parts nearly cancel, so second variation may be far off a self-consistent result.", "The dipolar part is summed over the spin density of the run without spin–orbit coupling. It leaves out each atom's field on itself, taking an atom to be all the points that lie nearest to it. With touching spheres as the atoms, it would be +0.0145 meV per magnetic atom, in place of +0.0140.", "In its projected form, r²SCAN sees the spin density only along the direction that is being tested, so a tilt of the spins away from that direction has no exchange field.", "The finest k-mesh has 1,568 points. The directions' energies are summed on it by tetrahedra, which have no smearing but converge more slowly with the k-mesh. The density, the spin and orbital moments and the elements' shares have a Gaussian smearing of 0.1 eV. The PAW data and the cutoff, of 528 eV, are the defaults of the DFT code."]}, "run_times": {"this_property": ["r²SCAN single point (15 atoms, 196 k-points, spin-polarised): 61 s on 4 vCPUs (Intel Xeon).", "NumPy and SciPy, dipolar sum over the spin density: 18 s on 4 vCPUs (Intel Xeon).", "r²SCAN single point with force-theorem magnetic anisotropy, continued from the converged state (15 atoms, 196 k-points, 1,568-point k-mesh for the non-self-consistent bands, spin-polarised): 10 min on 4 vCPUs (Intel Xeon).", "Together these used 46 vCPU-minutes."]}}